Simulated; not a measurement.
{"kind": "a ferroelectric domain wall's energy and its barrier to moving", "material": "HfO₂", "phase": "the polar orthorhombic phase (Pca2₁), with its long axis a, its polar and spacer layers of oxygen stacked along b, and its polar axis c. Its non-polar parent is taken as the cubic fluorite", "condition": "a bulk crystal strained across its polar axis, by +3% along a and 0% along b, with c relaxed, as in a film", "wall": "180° wall on (010), with the tetragonal pattern reversed and the polar layers in register, which is locally Pbca", "domains": "B is A under the operation (a,b,−c) about a cation's site of the cubic fluorite. The tetragonal pattern is the oxygen columns' alternating shift along a.", "route": "As the wall moves, each oxygen stays within its own tetrahedron of cations. A layer at the wall can shear into the monoclinic phase, which may be lower, and isn't counted as a form of this wall.", "method": "Plane-wave PAW DFT at 0 K, with no applied field and no zero-point energy, in our DFT code, whose builds are named with the runs below. The main method is r²SCAN+rVV10, on whose forces the structures were relaxed. The periodic cell has 132 sites and two walls, and is 55 Å long. Its first two vectors are the single domain's, and its third was free, under that domain's own stress, so that the energies are enthalpies. The two domains were joined at a plane and relaxed, from 1 start. The learned potential PET-MAD then relaxed 15 shaken or shifted copies of one wall, and found no other low form that passed our tests, which bar a sheared one. The step is a climbing elastic band of 11 images, on which one wall moves by 5.02 Å to its next like place, everywhere at once. PET-MAD relaxed 4 starting paths, and DFT 2 of them, with steps that the potential proposed. In r²SCAN and PBEsol that gave a higher route than a band that began from r²SCAN+rVV10's in Hf₀.₅Zr₀.₅O₂ at a biaxial strain of +2%, where the domains slide past each other along y during the step, and the lower one counts. The barrier counts from the wall's own form, and a band can pass a monoclinic layer that lies lower than its images show. For those starts and steps, a rough term for long-range electric fields was added to the potential. All that was done again in r²SCAN and PBEsol, each from its own relaxed crystal. The values in LDA and HSE06 are single points on the main method's structures, stretched to each one's own lattice, which tend to agree better than separate relaxations would. Our DFT code's energies are on a 4×4×1 k-mesh through Γ, where the relaxations had it shifted, at a cutoff of 540 eV (510 in HSE06). Its search for lower electronic states was on for each of those points, which were closed shells, without spin. A real wall moves far more easily, by small nuclei and with the help of heat.", "numerical_checks": "In a few early wurtzites and PbTiO₃, VASP's wall energies and barriers on the same structures lay within 3% of these. In 19 walls a search three times as wide changed no energy by over 0.1%, and lowered no barrier by over 3.4 mJ/m² (7%). In short cells of 17 wurtzites and PbTiO₃ the RPA's wall energies lay 3 to 14% over r²SCAN's, and its barriers within 9%. In AgI, CuI and CuBr its energies were 25 to 290% higher, and its barriers up to 41%. In nine fluorites its energies lay within 3%, but for the Pbca wall's, which were about 10 mJ/m² (35 to 71%) lower, and its barriers were up to 54% higher. In longer cells GaN's values moved by under 1%, and the energy and barrier of PbTiO₃'s 90° wall by 1.5 and 11%.", "series": ["The 180° wall on (010), with the tetragonal pattern reversed and the polar layers in register, which is locally Pbca, moving so that each oxygen stays within its own tetrahedron of cations, in bulk HfO₂ that is strained across its polar axis, changing the strain along a"], "lab_check": "No measured wall energy, barrier or binding energy was found for HfO₂ or ZrO₂, so these values are unchecked. Of the first twelve 180° walls calculated in Hf₀.₅Zr₀.₅O₂, the main method's lowest is the one that is locally Pbca, which is the one that has been imaged (PMC8814215). That is a weak test, since earlier calculations agree. A preprint's line scans find more La at two of HfO₂'s walls than in the domains (arXiv:2603.15041), and our mark, set beforehand, was that La paired with a vacancy binds by over 0.05 eV at more than half of the walls. It does so at four of the six that were calculated, one of them by only 0.07 eV, and the other two give no binding, since the vacancy hops. That too is weak, as it tests only a sign, and our rule for telling a hop was settled after those runs.", "doubts": ["Some of these results are doubtful; see the notes after them."], "wall_energy_mJ_per_m2": {"r²SCAN+rVV10": 5.2, "r²SCAN": 28.2, "PBEsol": 7.4, "LDA": -13.7, "HSE06": 36.4}, "barrier_to_one_step_mJ_per_m2": {"r²SCAN+rVV10": 747.7, "r²SCAN": 644.9, "PBEsol": 665.8, "LDA": 732.3}, "frame": "The wall lies in the xy plane, with the domain A above it and B below, and a step moves it upwards, so that B grows. From the non-polar parent, A's cations are shifted against its anions towards +x, and B's towards −x, and at a 90° wall both towards +z as well. A row is a line of atoms along x.", "in_r²SCAN+rVV10": {"single_domain": {"lattice_Å": {"a": 5.388, "b": 5.018, "c": 5.007}, "tensile_stress_GPa": {"a": 9.7, "b": 2.9, "c": 0.0}, "change_of_polarisation_as_the_wall_passes_by_Berry_phases_µC_per_cm2": 94.1}, "expansion_across_the_wall_pm": -5, "offset_of_A's_cation_lattice_from_B's_along_x_and_y_pm": [-11, 0], "rows_across_the_wall": {"columns": "element, height above the wall (Å), shift along x (Å) from the middle of its four cations in the cubic parent", "rows": ["O -7.5 0.554", "O -7.5 0.556", "O -5.0 -0.017", "O -5.0 -0.016", "O -2.5 0.593", "O -2.5 0.607", "O 0.0 0.014", "O 0.0 -0.015", "O 2.5 -0.607", "O 2.5 -0.593", "O 5.0 0.016", "O 5.0 0.017", "O 7.5 -0.556", "O 7.5 -0.553"]}, "bonds_and_charges": {"about": "An ion's neighbours are the counter-ions within 1.27 times the mean of its three shortest bonds.", "in_a_domain": {"O": {"least_and_most_Bader_charge": [-1.37, -1.36]}, "Hf": {"ions_by_number_of_neighbours": {"7": 4}, "shortest_mean_longest_bond_Å": [2.03, 2.16, 2.312], "least_and_most_Bader_charge": [2.73, 2.73]}}, "within_2.9_Å_of_the_wall": {"O": {"least_and_most_Bader_charge": [-1.37, -1.36]}, "Hf": {"ions_by_number_of_neighbours": {"7": 4}, "shortest_mean_longest_bond_Å": [2.033, 2.157, 2.218], "least_and_most_Bader_charge": [2.73, 2.73]}}, "the_same_at_the_top_of_the_step": {"O": {"least_and_most_Bader_charge": [-1.39, -1.34]}, "Hf": {"ions_by_number_of_neighbours": {"7": 2, "8": 2}, "shortest_mean_longest_bond_Å": [2.045, 2.199, 2.601], "least_and_most_Bader_charge": [2.72, 2.76]}}}, "step": {"wall's_area_in_the_cell_Å2": 27.0, "images'_energies_meV": [0, 41, 335, 920, 1259, 675, 218, 646, 1259, 907, 329, 40, 0], "share_of_the_step's_dipole_by_formal_charges": [0.0, 0.02, 0.12, 0.25, 0.39, 0.5, 0.5, 0.5, 0.6, 0.75, 0.88, 0.98, 1.0], "furthest_move": "O, by 1.80 Å", "order": "The cell's 2 moving rows go one after another.", "field_that_would_tilt_every_image_below_the_start_to_first_order_MV_per_cm": 47.0}}, "in_r²SCAN": {"lattice_Å": {"a": 5.404, "b": 5.03, "c": 5.028}, "tensile_stress_GPa": {"a": 8.7, "b": 2.6, "c": 0.0}, "change_of_polarisation_as_the_wall_passes_by_Berry_phases_µC_per_cm2": 87.3}, "in_PBEsol": {"lattice_Å": {"a": 5.385, "b": 5.018, "c": 5.003}, "tensile_stress_GPa": {"a": 9.2, "b": 2.8, "c": 0.0}, "change_of_polarisation_as_the_wall_passes_by_Berry_phases_µC_per_cm2": 95.0}, "band_edges": {"about": "On the k-mesh, with the potentials lined up in the middles of the domains.", "r²SCAN+rVV10": {"gap_of_a_single_domain_eV": 4.988, "gap_of_the_cell_with_walls_eV": 4.867, "shifts_of_its_valence_and_conduction_edges_eV": [0.0, -0.13]}, "HSE06": {"gap_of_a_single_domain_eV": 6.125, "gap_of_the_cell_with_walls_eV": 5.989, "shifts_of_its_valence_and_conduction_edges_eV": [-0.01, -0.14]}}, "structure_in_r²SCAN+rVV10": {"about": "The atoms within 5.5 Å of the plane where the domains were joined, in Å.", "cell": [[5.007, 0.0, 0.0], [0.0, 5.388, 0.0], [0.0, 0.0, 55.1]], "atoms": ["O 1.293 1.467 -4.809", "O 3.797 1.226 -4.809", "O 1.294 4.165 -5.193", "O 3.797 3.917 -5.193", "Hf 0.061 2.881 -3.834", "Hf 2.564 -0.188 -3.834", "O 1.888 0.695 -2.121", "O 4.392 1.999 -2.121", "O 1.902 3.388 -2.870", "O 4.405 4.693 -2.871", "Hf 0.026 0.192 -1.152", "Hf 2.530 2.501 -1.152", "O 1.270 1.413 0.220", "O 3.774 1.281 0.220", "O 1.241 3.975 -0.225", "O 3.744 4.106 -0.225", "Hf -0.018 2.886 1.147", "Hf 2.485 -0.193 1.147", "O 0.610 1.999 2.865", "O 3.113 0.694 2.865", "O 0.623 4.693 2.115", "O 3.126 3.389 2.115", "Hf -0.053 0.187 3.829", "Hf 2.450 2.506 3.828", "O 1.217 1.223 5.188", "O 3.721 1.471 5.188", "O 1.218 3.920 4.803", "O 3.722 4.162 4.804"]}, "notes_on_the_results": {"doubts": ["LDA and HSE06 may have a lower path of their own."]}, "run_times": ["r²SCAN+rVV10 relaxation of the unit cell in our DFT code, with starts or steps proposed by the learned potential PET-MAD, and its Berry phases, 4 runs (12 atoms): 55 to 82 s each on 8 vCPUs (AMD EPYC).", "r²SCAN+rVV10 relaxations and elastic bands of a clean wall in our DFT code, with starts or steps proposed by the learned potential PET-MAD and a rough term for long-range fields, 2 runs (132 atoms): 11,994 to 12,502 s each on 16 vCPUs (AMD EPYC, Intel Xeon).", "r²SCAN+rVV10 elastic band of a clean wall in our DFT code, with starts or steps proposed by the learned potential PET-MAD and a rough term for long-range fields (132 atoms): 7,826 s on 16 vCPUs (Intel Xeon).", "r²SCAN+rVV10 single points in our DFT code, with a search for lower electronic states (132 atoms): 5,830 s on 16 vCPUs (Intel Xeon).", "LDA relaxation of the unit cell in our DFT code, with starts or steps proposed by the learned potential PET-MAD, and its Berry phases, 2 runs (12 atoms): 55 to 171 s each on 8 vCPUs (AMD EPYC, Intel Xeon).", "LDA single points in our DFT code, with a search for lower electronic states (132 atoms): 451 s on 16 vCPUs (AMD EPYC).", "HSE06 relaxation of the unit cell in our DFT code, with starts or steps proposed by the learned potential PET-MAD, 2 runs (12 atoms): 63 to 135 s each on 8 vCPUs (AMD EPYC).", "HSE06 single points in our DFT code, with a search for lower electronic states (132 atoms): 176 s on one H100.", "r²SCAN relaxation of the unit cell in our DFT code, with starts or steps proposed by the learned potential PET-MAD, and its Berry phases, 2 runs (12 atoms): 61 to 83 s each on 8 vCPUs (AMD EPYC).", "r²SCAN relaxations and elastic bands of a clean wall in our DFT code, with starts or steps proposed by the learned potential PET-MAD and a rough term for long-range fields (132 atoms): 9,309 s on 16 vCPUs (AMD EPYC).", "r²SCAN elastic band of a clean wall in our DFT code, with starts or steps proposed by the learned potential PET-MAD and a rough term for long-range fields (132 atoms): 3,049 s on 16 vCPUs (AMD EPYC).", "r²SCAN single points in our DFT code, with a search for lower electronic states (132 atoms): 2,179 s on 16 vCPUs (AMD EPYC 9755).", "PBEsol relaxation of the unit cell in our DFT code, with starts or steps proposed by the learned potential PET-MAD, and its Berry phases, 2 runs (12 atoms): 63 to 91 s each on 8 vCPUs (AMD EPYC).", "PBEsol relaxations and elastic bands of a clean wall in our DFT code, with starts or steps proposed by the learned potential PET-MAD and a rough term for long-range fields (132 atoms): 14,675 s on 16 vCPUs (AMD EPYC).", "PBEsol elastic band of a clean wall in our DFT code, with starts or steps proposed by the learned potential PET-MAD and a rough term for long-range fields (132 atoms): 4,236 s on 16 vCPUs (Intel Xeon).", "PBEsol single points in our DFT code, with a search for lower electronic states (132 atoms): 484 s on 16 vCPUs (AMD EPYC 9755)."]}